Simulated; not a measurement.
{"material": "amorphous SiO₂/largely crystalline HfO₂ with an oxide layer of 50% Ca and 50% Sm", "family": "dipole layers between amorphous silica and largely crystalline hafnia", "design": {"dopant": "Sm", "codopant": "Ca", "share": 50}, "added_cations_1e14_per_cm2": {"Ca": 3.63, "Sm": 3.63}, "method": "Learned potentials made this structure. NEP89 quenched the two films, and PET-MAD relaxed them, and then, with every mass set to 25 u, melted the middle of the stack at 5000 K, held it at 3200 K for 4.5 ps, cooled it to 1400 K in 9 ps and then to 100 K, and relaxed it. r²SCAN in our DFT code at 500 eV (PAW, Γ point, dipole correction) then relaxed it for up to 12 steps, towards 0.12 eV/Å. Atoms tagged 0 stayed where the potentials put them, and those tagged 2 moved as one body. The undoped stacks' and crystalline oxides' values were calculated beforehand in our DFT code, with the same PAW files. A threshold shift is the vacuum step of a blank, which is the same stack with a layer of HfO₂, less this stack's. The learned potential is poor for open 4f shells, so it melted Y in place of Sm, and only the DFT relaxation tells the two apart. There Sm is trivalent, with its 4f electrons held in the core, so their levels are left out of the gap.", "check_against_measurements": "This method missed its check: for six elements, differences between mean shifts were 0.32 V off, where 0.25 was allowed and predicting no change gives 0.44. That supports a large change's direction, and not its size. The other quantities are unchecked. No measured shift was compared for Ca. No measured shift was compared for Sm.", "limits": "There is no silicon channel, gate metal or fixed charge, and the layer was put at the interface by hand. The potentials have no explicit long-range electrostatics. PET-MAD's energies favour large dipoles more than r²SCAN's do, so it probably exaggerates differences between layers. The slab's free faces can set its gap. The melt's height is fixed by an assumed volume for each oxide, which the added thickness mostly repeats.", "note": "This is one small glass. Its step scatters from glass to glass by 0.6 to 1.2 V, depending on the layer, so only the mean of many is a prediction. A state's shares are as our DFT code divides it among the atoms, and another division would give other shares.", "caution": "Some of these results are doubtful; see the notes after them.", "zero_of_the_shifts": "The blank only adds HfO₂ to HfO₂, which should shift nothing, yet its vacuum step lies 0.26 ± 0.05 V from that of the stack with no layer, for an unknown cause. So the zero of these shifts is unsure by about that much, and those from the blank were mostly more negative than the measured ones.", "threshold_shift_of_all_cells_V": {"mean": -0.645, "standard_error": 0.078, "cells": 128, "mean_from_the_stack_with_no_layer": -0.38}, "r2SCAN": {"vacuum_step_hafnia_less_silica_eV": -0.565, "slab_gap_eV": 4.245, "highest_filled_state_shares": {"O": 0.94, "Si": 0.01, "Hf": 0.03, "Ca": 0.01, "Sm": 0.01}, "lowest_empty_state_shares": {"O": 0.56, "Si": 0.05, "Hf": 0.05, "Ca": 0.23, "Sm": 0.11}, "threshold_shift_V": -0.231, "largest_force_left_eV_per_angstrom": 0.116, "dopants": {"Ca": {"effective_coordination_number": 4.79, "oxygen_bond_angstrom": 2.373, "share_of_its_oxygens_on_Si": 0.61, "share_of_its_oxygens_on_Hf": 0.44}, "Sm": {"effective_coordination_number": 5.01, "oxygen_bond_angstrom": 2.316, "share_of_its_oxygens_on_Si": 0.5, "share_of_its_oxygens_on_Hf": 0.44}}, "Si_O_Si_bridges": 42, "oxygens_on_one_Si": 12, "O_O_bonds": 0}, "structure_from_the_learned_potentials": {"cell_angstrom": [10.5, 10.5, 29.0], "elements": "O Si O O Si O O O Si O O O Si Si O O Si O O Si Si Si O O O O O O O Si Si O O Si O Si Si O Si O O O O O O O Si O O Si O Si O Si O Si O O O Si O O O Si O O Si Si O O O O O O Hf O O Hf O Hf O Hf O O Hf O O O O O O Hf O O Hf Hf O O Hf O Hf O O O O O O Hf Hf Hf O Hf O Hf Hf O Hf O O O O Hf O O O Hf Hf O O Hf O O O Hf O O Hf O O O Hf O O O Ca O O O O Ca Sm Sm Sm Ca O O O O Sm O O Ca", "tags": "111010011110011110000000011011011100110100001000111110100110100100001011222122221211212122112121111122112111112221121122112212211222121112221221111111111111111111", "positions_angstrom": [[0.53, 7.394, 12.726], [8.609, 2.625, 15.288], [5.932, 6.083, 9.218], [5.727, 4.44, 7.366], [5.962, 8.207, 10.993], [9.86, 3.636, 5.966], [4.069, 10.345, 7.705], [9.438, 9.346, 10.552], [2.056, 1.546, 11.015], [6.864, 3.698, 9.599], [5.945, 7.416, 12.379], [3.89, 1.062, 5.362], [5.192, 7.603, 6.15], [6.214, 0.807, 10.912], [0.954, 5.016, 10.271], [3.22, 5.79, 9.164], [1.648, 6.178, 9.357], [2.062, 2.992, 5.715], [9.553, 6.292, 6.124], [6.739, 4.906, 8.524], [4.602, 10.347, 6.16], [10.162, 10.208, 6.592], [0.714, 2.523, 7.903], [4.682, 3.587, 5.278], [3.867, 2.398, 7.621], [10.327, 9.989, 14.288], [2.244, 3.087, 11.504], [0.279, 1.008, 5.795], [9.222, 2.678, 9.364], [8.519, 8.667, 9.457], [3.622, 2.554, 6.001], [1.719, 7.485, 10.389], [5.579, 1.205, 9.476], [6.577, 7.589, 13.884], [6.201, 0.14, 6.327], [4.479, 6.776, 8.994], [1.996, 7.25, 12.017], [0.6, 1.259, 10.328], [4.22, 1.172, 8.647], [3.131, 1.156, 9.872], [7.399, 4.626, 5.39], [4.439, 8.884, 5.452], [8.222, 4.952, 7.837], [5.248, 6.187, 5.356], [0.4, 4.399, 12.936], [1.017, 6.368, 7.832], [5.783, 4.693, 5.774], [9.318, 7.638, 8.46], [2.547, 5.697, 12.26], [6.912, 2.741, 13.052], [2.047, 0.602, 12.344], [1.466, 4.497, 11.764], [9.923, 1.877, 15.864], [8.778, 4.847, 6.291], [7.362, 7.889, 10.295], [7.301, 9.563, 6.83], [8.658, 9.953, 6.051], [6.047, 3.71, 13.922], [5.811, 9.81, 11.362], [10.303, 7.266, 7.216], [7.742, 1.191, 10.635], [10.142, 0.188, 8.146], [4.367, 7.405, 7.521], [7.971, 2.805, 10.366], [7.586, 9.566, 8.433], [0.325, 8.695, 6.562], [10.347, 1.604, 8.914], [0.586, 2.57, 6.287], [7.893, 3.409, 11.872], [6.732, 8.081, 6.428], [5.751, 6.482, 14.716], [4.608, 7.921, 10.137], [8.766, 9.436, 21.707], [5.266, 6.714, 21.906], [1.767, 8.188, 23.292], [1.368, 7.793, 18.621], [3.508, 1.792, 23.716], [0.013, 0.351, 22.186], [5.26, 4.184, 21.71], [0.013, 5.6, 22.193], [1.769, 2.447, 16.714], [5.268, 8.187, 23.297], [6.057, 8.122, 18.825], [3.517, 5.414, 20.042], [7.014, 0.35, 22.193], [3.481, 0.215, 20.17], [7.012, 1.789, 23.721], [5.046, 0.132, 17.861], [0.016, 9.483, 23.659], [1.764, 6.713, 21.904], [10.116, 9.973, 17.532], [8.783, 3.72, 19.602], [1.763, 1.464, 21.9], [3.589, 8.284, 19.547], [8.76, 2.936, 23.297], [1.865, 9.534, 19.555], [3.356, 2.925, 19.257], [7.431, 2.508, 16.397], [6.806, 1.453, 17.945], [5.291, 5.53, 18.047], [1.761, 2.935, 23.294], [7.02, 9.483, 23.67], [0.054, 10.47, 20.04], [8.803, 1.595, 18.62], [3.516, 7.044, 23.716], [3.524, 0.793, 15.347], [8.762, 4.222, 15.035], [5.131, 3.998, 19.38], [0.253, 1.439, 17.723], [3.339, 6.731, 18.319], [0.013, 1.789, 23.717], [3.514, 5.6, 22.191], [8.765, 6.714, 21.905], [3.495, 1.559, 17.184], [1.807, 4.108, 19.607], [8.763, 1.466, 21.904], [10.468, 6.44, 18.093], [7.368, 7.248, 16.646], [3.518, 9.486, 23.668], [0.018, 7.041, 23.72], [0.244, 2.899, 19.216], [8.81, 9.835, 19.133], [5.272, 9.434, 21.711], [5.264, 1.462, 21.907], [7.05, 5.319, 20.11], [8.767, 8.187, 23.294], [7.013, 5.599, 22.194], [0.002, 5.344, 20.034], [1.793, 5.352, 17.967], [3.513, 0.35, 22.19], [7.004, 4.232, 23.671], [1.77, 9.435, 21.707], [2.044, 0.347, 18.063], [5.26, 2.938, 23.296], [6.984, 0.095, 19.945], [8.024, 1.884, 13.936], [5.131, 9.649, 19.682], [8.755, 4.186, 21.713], [7.018, 7.04, 23.722], [1.761, 4.184, 21.71], [7.267, 6.597, 18.517], [0.006, 4.232, 23.667], [3.509, 4.235, 23.668], [3.786, 7.527, 16.572], [6.475, 4.649, 15.859], [2.987, 8.247, 12.806], [10.269, 6.923, 16.128], [5.833, 1.655, 12.268], [7.57, 10.059, 17.288], [1.332, 1.363, 14.618], [0.176, 9.581, 12.264], [9.141, 8.937, 15.813], [9.758, 5.908, 14.135], [4.26, 10.298, 13.408], [8.758, 5.054, 18.089], [6.87, 2.892, 19.477], [8.974, 7.772, 18.898], [8.201, 7.504, 13.947], [5.725, 8.719, 16.593], [5.158, 2.767, 17.552], [6.035, 9.059, 14.429], [3.645, 6.678, 14.415]]}, "structure_after_r2SCAN": {"cell_angstrom": [10.5, 10.5, 29.0], "elements": "O Si O O Si O O O Si O O O Si Si O O Si O O Si Si Si O O O O O O O Si Si O O Si O Si Si O Si O O O O O O O Si O O Si O Si O Si O Si O O O Si O O O Si O O Si Si O O O O O O Hf O O Hf O Hf O Hf O O Hf O O O O O O Hf O O Hf Hf O O Hf O Hf O O O O O O Hf Hf Hf O Hf O Hf Hf O Hf O O O O Hf O O O Hf Hf O O Hf O O O Hf O O Hf O O O Hf O O O Ca O O O O Ca Sm Sm Sm Ca O O O O Sm O O Ca", "tags": "111010011110011110000000011011011100110100001000111110100110100100001011222122221211212122112121111122112111112221121122112212211222121112221221111111111111111111", "positions_angstrom": [[0.475, 7.313, 12.606], [8.406, 2.572, 15.166], [5.929, 6.08, 9.222], [5.727, 4.44, 7.366], [5.931, 8.234, 10.928], [9.86, 3.636, 5.966], [4.069, 10.345, 7.705], [9.417, 9.405, 10.492], [2.108, 1.6, 10.974], [6.863, 3.68, 9.567], [5.786, 7.38, 12.263], [3.89, 1.062, 5.362], [5.192, 7.603, 6.15], [6.194, 0.822, 10.852], [0.926, 5.023, 10.232], [3.229, 5.776, 9.164], [1.653, 6.165, 9.325], [2.062, 2.992, 5.715], [9.553, 6.292, 6.124], [6.739, 4.906, 8.524], [4.602, 10.347, 6.16], [10.162, 10.208, 6.592], [0.714, 2.523, 7.903], [4.682, 3.587, 5.278], [3.867, 2.398, 7.621], [10.273, 10.08, 14.141], [2.354, 3.153, 11.328], [0.279, 1.008, 5.795], [9.238, 2.678, 9.399], [8.509, 8.664, 9.448], [3.622, 2.554, 6.001], [1.698, 7.499, 10.301], [5.623, 1.204, 9.389], [6.419, 7.588, 13.754], [6.201, 0.14, 6.327], [4.479, 6.776, 8.994], [1.943, 7.241, 11.919], [0.648, 1.27, 10.308], [4.22, 1.172, 8.647], [3.174, 1.105, 9.878], [7.399, 4.626, 5.39], [4.439, 8.884, 5.452], [8.222, 4.952, 7.837], [5.248, 6.187, 5.356], [0.473, 4.259, 12.878], [1.017, 6.368, 7.832], [5.783, 4.693, 5.774], [9.318, 7.638, 8.46], [2.543, 5.714, 12.169], [6.748, 2.781, 12.961], [2.117, 0.729, 12.335], [1.496, 4.481, 11.691], [9.711, 1.814, 15.731], [8.778, 4.847, 6.291], [7.356, 7.888, 10.292], [7.301, 9.563, 6.83], [8.658, 9.953, 6.051], [5.859, 3.752, 13.801], [5.809, 9.829, 11.31], [10.303, 7.266, 7.216], [7.73, 1.211, 10.658], [10.142, 0.188, 8.146], [4.367, 7.405, 7.521], [7.96, 2.814, 10.372], [7.586, 9.566, 8.433], [0.325, 8.695, 6.562], [10.347, 1.604, 8.914], [0.586, 2.57, 6.287], [7.82, 3.456, 11.859], [6.732, 8.081, 6.428], [5.534, 6.56, 14.629], [4.586, 7.985, 10.053], [8.544, 9.421, 21.519], [5.045, 6.698, 21.718], [1.546, 8.172, 23.104], [1.154, 7.759, 18.489], [3.287, 1.777, 23.528], [-0.208, 0.336, 21.998], [5.038, 4.169, 21.521], [-0.208, 5.585, 22.005], [1.562, 2.483, 16.592], [5.047, 8.172, 23.108], [5.939, 8.169, 18.72], [3.286, 5.419, 19.849], [6.793, 0.334, 22.005], [3.251, 0.206, 19.986], [6.791, 1.774, 23.533], [4.837, 0.183, 17.717], [-0.205, 9.468, 23.471], [1.543, 6.698, 21.716], [9.933, 9.957, 17.423], [8.574, 3.705, 19.428], [1.541, 1.448, 21.712], [3.404, 8.321, 19.258], [8.539, 2.921, 23.109], [1.642, 9.53, 19.368], [3.152, 2.928, 19.084], [7.224, 2.516, 16.261], [6.599, 1.468, 17.809], [5.084, 5.577, 17.879], [1.539, 2.92, 23.105], [6.798, 9.468, 23.481], [-0.158, 10.482, 19.861], [8.593, 1.613, 18.466], [3.294, 7.028, 23.528], [3.385, 0.85, 15.231], [8.597, 4.151, 14.884], [4.933, 4.03, 19.204], [0.046, 1.422, 17.592], [3.064, 6.713, 18.141], [-0.209, 1.773, 23.529], [3.293, 5.585, 22.003], [8.544, 6.699, 21.717], [3.3, 1.607, 17.074], [1.589, 4.092, 19.428], [8.542, 1.451, 21.716], [10.24, 6.428, 17.942], [7.172, 7.234, 16.497], [3.297, 9.47, 23.479], [-0.204, 7.026, 23.532], [0.038, 2.885, 19.067], [8.58, 9.814, 18.985], [5.05, 9.419, 21.523], [5.043, 1.447, 21.719], [6.822, 5.307, 19.925], [8.546, 8.172, 23.106], [6.792, 5.584, 22.006], [-0.22, 5.328, 19.851], [1.544, 5.323, 17.779], [3.292, 0.334, 22.002], [6.782, 4.216, 23.482], [1.549, 9.419, 21.518], [1.842, 0.352, 17.882], [5.039, 2.922, 23.107], [6.77, 0.128, 19.783], [7.784, 1.833, 13.835], [4.924, 9.672, 19.515], [8.533, 4.171, 21.524], [6.796, 7.024, 23.533], [1.539, 4.169, 21.522], [7.061, 6.607, 18.363], [-0.216, 4.216, 23.478], [3.288, 4.219, 23.479], [3.478, 7.475, 16.381], [6.313, 4.676, 15.748], [2.848, 8.316, 12.698], [10.09, 6.928, 15.98], [5.698, 1.717, 12.131], [7.374, 10.084, 17.153], [1.201, 1.501, 14.506], [0.308, 9.615, 12.147], [8.939, 9.003, 15.627], [9.64, 5.867, 13.988], [4.175, 10.399, 13.317], [8.538, 5.042, 17.91], [6.65, 2.897, 19.328], [8.78, 7.766, 18.74], [8.032, 7.457, 13.774], [5.456, 8.708, 16.424], [4.964, 2.83, 17.388], [5.977, 9.105, 14.253], [3.431, 6.626, 14.308]]}, "notes_on_the_results": {"known_limit": "Where our DFT code holds a lanthanide's 4f shell in the core, it uses pslibrary's PAW files with an added f projector. That projector was set by agreement with VASP, so a repeat in VASP isn't wholly independent. "}, "run_times": ["melt and quench of 2 cells with the learned potential PET-MAD, 64 runs (162 atoms): 2,143 to 5,808 s each on 4 vCPUs (AMD EPYC, Intel Xeon).", "r²SCAN relaxation in our DFT code, 128 runs (162 atoms): 126 to 911 s each on 16 vCPUs (AMD EPYC, Intel Xeon).", "HSE06 single point in our DFT code, 4 runs (162 atoms): 661 to 1,191 s each on 16 vCPUs (AMD EPYC, Intel Xeon)."]}